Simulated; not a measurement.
{"molecule": "NiH2", "what": "The cross section and rate for the ionisation of nickel dihydride by electrons, with its polarisability, in the gas", "formula": "H2Ni", "about": "Each species is calculated as one molecule in vacuum, in its lowest form found. Molecules are chosen to fill series, and some have never been made.", "series": ["The ions of MH2, in the gas", "The ions of NiHX, in the gas", "The ions of NiX2, in the gas", "The ions of NiCp₂₋ₙHₙ, in the gas", "The ions of Ni(MeCp)₂₋ₙHₙ, in the gas", "The ions of Ni(EtCp)₂₋ₙHₙ, in the gas", "The ions of NiH₂₋ₙFₙ, in the gas", "The ions of NiH₂₋ₙClₙ, in the gas", "The ions of NiH₂₋ₙBrₙ, in the gas", "The ions of NiH₂₋ₙIₙ, in the gas", "The ions of NiH₂₋ₙ(acac)ₙ, in the gas", "The ions of NiH₂₋ₙ(iPr-amd)ₙ, in the gas", "The ions of NiH₂₋ₙ(dmap)ₙ, in the gas", "The ions of NiH₂₋ₙ(dmamp)ₙ, in the gas"], "method": {"structure": "The lowest form found of the neutral, a triplet, from starts that the learned potential OrbMol-v2 proposed. It was relaxed in ωB97X-D3(BJ), in PySCF.", "cross_section": "The binary-encounter-Bethe (BEB) model of Kim and Rudd (Phys. Rev. A 50, 3954), a formula with no fitted constant, on the binding and kinetic energies of Hartree–Fock orbitals from PySCF 2.15.1. Those are in def2-TZVP. The level with the largest share (96%) of the orbital that ωB97X-D3(BJ)'s ion lacks is moved to ωB97M-V's vertical ionisation energy, as is any that lies above that, and the others keep Hartree–Fock's energies, which are often too deep. The rates depend strongly on those levels, so they're rougher than the peak. It's the total over all the ions that a collision gives, but leaves out excitation followed by autoionisation. Orbitals of like energies are listed together. Atoms beyond Ne have that basis uncontracted, and SBKJC core potentials, after Huo and Kim (Chem. Phys. Lett. 319, 576). Ionisation from those cores is left out.", "on_G₀W₀'s_levels": "The same sum, on ωB97X-D3(BJ)'s orbitals in that basis, with their binding energies from PySCF's G₀W₀ (density-fitted, by analytic continuation), and with no level moved. Each estimates a band of the photoelectron spectrum, without spin–orbit coupling, though beyond about 20 eV a real band often breaks up into satellites. Levels that DFT puts deeper than 40 eV only keep DFT's energies, and are marked so. A level's make-up is Löwdin's, in the free atoms' orbitals. Each spin has levels of its own, which only roughly stand for the ion's multiplets.", "dipole_and_polarisability": "ωB97M-V without its VV10 term, in PySCF, with all electrons in x2c-TZVPPall and diffuse functions. The polarisability is the electronic part alone, from the dipole in small static fields."}, "checks_against_measurements": ["On 1 measured peak cross section of a transition metal's compound, BEB on Hartree–Fock's levels is off by 0.30 Å² (2.0%), but that is too few to judge. BEB on G₀W₀'s levels is off by 9.7%.", "The rates, and the cross sections away from the peak, aren't checked.", "On 23 measured first photoelectron bands of transition metals' compounds (mostly closed shells), G₀W₀ is off by a mean of 0.25 eV (2.6%) and at most 0.7 eV, which passes the limit of 5% that was set beforehand. Their deeper levels aren't checked.", "On 16 measured polarisabilities (of hydrides, halides, three metallocenes and OsO4), ωB97M-V is off by a mean of 0.31 Å³ (3.6%), which passes the limit of 6% that was set beforehand, as do its trends. It had no case like this one, so this counts as unchecked."], "doubts": ["Some of these results are doubtful; see the notes after them."], "vertical_ionisation_energy_eV": {"ωB97M-V": 9.94, "PBE0-D3(BJ)": 9.8, "r²SCAN-D4": 9.8, "B2GP-PLYP-D3(BJ)": 9.84, "CCSD(T)": 9.74}, "Hartree–Fock_orbitals_[binding_eV,kinetic_eV,electrons]": [[9.9, 20.8, 1, "moved to the ionisation energy"], [10.9, 22.7, 1], [12.2, 23.3, 1], [12.4, 29.7, 1], [17.5, 234.9, 3], [19.5, 245.0, 3], [21.0, 244.9, 2], [86.7, 125.9, 3], [93.6, 127.6, 3], [133.3, 66.4, 1], [139.2, 67.0, 1]], "BEB_cross_section_Å²": {"10 eV": 0.00517, "12 eV": 0.25, "15 eV": 0.919, "20 eV": 1.86, "30 eV": 3.1, "50 eV": 3.98, "70 eV": 4.13, "100 eV": 4.02, "200 eV": 3.37, "500 eV": 2.2, "1000 eV": 1.42}, "its_peak": {"eV": 71, "Å²": 4.13}, "BEB_rate_coefficient_for_Maxwellian_electrons_m³_per_s": {"kT = 2 eV": {"value": 1.4e-16, "with_the_methods'_highest_and_lowest_ionisation_energies": [1.4e-16, 1.5e-16]}, "kT = 3 eV": {"value": 1.1e-15, "with_the_methods'_highest_and_lowest_ionisation_energies": [1.1e-15, 1.2e-15]}, "kT = 5 eV": {"value": 6.8e-15, "with_the_methods'_highest_and_lowest_ionisation_energies": [6.8e-15, 7e-15]}, "kT = 10 eV": {"value": 3.2e-14, "with_the_methods'_highest_and_lowest_ionisation_energies": [3.2e-14, 3.3e-14]}}, "on_G₀W₀'s_levels": {"G₀W₀_levels_[binding_eV,kinetic_eV,electrons,make-up]": [[9.8, 37.5, 1, "88% H 1s"], [10.8, 74.0, 1, "67% H 1s, 31% Ni 3d"], [10.8, 119.9, 1, "46% Ni 3d, 28% Ni 4s"], [11.4, 72.3, 1, "41% Ni 4s, 36% H 1s"], [11.8, 238.7, 1, "100% Ni 3d"], [12.0, 238.6, 1, "100% Ni 3d"], [12.6, 138.8, 1, "60% Ni 3d, 30% H 1s"], [13.2, 235.8, 3, "97% Ni 3d"], [13.9, 223.1, 1, "92% Ni 3d"], [14.6, 200.6, 1, "84% Ni 3d"], [74.6, 125.4, 3, "100% Ni 3p", "DFT's"], [77.2, 126.5, 3, "100% Ni 3p", "DFT's"], [115.6, 66.0, 1, "99% Ni 3s", "DFT's"], [118.0, 66.4, 1, "99% Ni 3s", "DFT's"]], "BEB_cross_section_Å²": {"10 eV": 0.0108, "12 eV": 0.221, "15 eV": 0.794, "20 eV": 1.72, "30 eV": 2.91, "50 eV": 3.96, "70 eV": 4.32, "100 eV": 4.45, "200 eV": 4.06, "500 eV": 2.8, "1000 eV": 1.84}, "its_peak": {"eV": 101, "Å²": 4.45}, "BEB_rate_coefficient_for_Maxwellian_electrons_m³_per_s": {"kT = 2 eV": 1.2e-16, "kT = 3 eV": 1e-15, "kT = 5 eV": 6.2e-15, "kT = 10 eV": 3e-14}, "agreement": "Its first level, at 9.82 eV, is 1% below ωB97M-V's vertical ionisation energy. Its peak is 8% above that on Hartree–Fock's levels, and its rate at kT = 3 eV is 11% below theirs."}, "in_ωB97M-V": {"dipole_moment_D": 1.97, "mean_polarisability_Å³": 4.92}, "atoms_in_ωB97X-D3(BJ)_Å": "Ni 0.000 0.000 0.000; H -0.406 -1.485 0.023; H 1.169 0.776 0.633", "notes_on_the_results": {"doubts": ["The methods disagree on the spin of NiH2: the singlet is lower in B2GP-PLYP-D3(BJ), by up to 0.54 eV. The relaxed NiH2 is taken as the triplet in every method.", "In ωB97M-V, NiH2⁺ at the neutral's structure is a mixture of spins (⟨S²⟩ is 1.18, against 0.75 for a pure doublet), and no energy is corrected for that."]}, "run_times": ["ωB97X-D3(BJ) relaxations of a neutral species, with its vibrations, and its single points in four functionals and with spin–orbit coupling, and its ions at that structure, its Hartree–Fock orbitals and its dipole in small fields, in PySCF (3 atoms): 198 s on 4 vCPUs (Intel Xeon).", "ωB97X-D3(BJ) single points of a neutral and its cation, with the neutral's Hartree–Fock orbitals and G0W0 levels, in PySCF (3 atoms): 15 s on 4 vCPUs (Intel Xeon)."]}